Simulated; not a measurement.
{"formula": "SrMnGa3", "space_group": "I-4m2", "property": "Bader charges", "method": {"name": "r²SCAN, with Bader's analysis of the density", "program": "our DFT code", "known_error": "In our tests on over 100 crystals, our DFT code's and VASP's mean charges of an element differed by 0.01 e in the median, and by about 0.3 e at most, in perchlorates, where our DFT code's match a calculation with all the electrons."}, "notes": ["Sites are numbered by element in the order of the structure's list, and are given only where an element's atoms differ by 0.05 e or more.", "A Bader charge is not an oxidation state: in a salt it's usually smaller, and in an alloy it also counts how the atoms share the space.", "Our own script averages the atoms' charges, and gives any maximum of the density on a bond between two like atoms of a non-metal or metalloid to those atoms.", "Electrons between the atoms, as in an electride, count as an atom's unless the density has a maximum there.", "The remaining notes are on the crystal's structure and ground state.", "r²SCAN can give a metal moments that are too large, or that the real one lacks, and can choose the wrong order."], "structure": {"cell": {"a": 4.31, "c": 11.124}, "sites": [["Sr", "2a", 0, 0, 0], ["Mn", "2c", 0, 0.5, 0.25], ["Ga", "2d", 0, 0.5, 0.75], ["Ga", "4e", 0, 0, 0.3839]], "relaxed_in": "r²SCAN", "starting_structure": "a calculated one from the Alexandria database"}, "values": {"mean_charges_e": {"Sr": 1.36, "Mn": 0.37, "Ga": -0.57}, "charges_of_unlike_sites_e": {"Ga1": -0.27, "Ga2": -0.73}, "mean_basin_volumes_Å3": {"Sr": 19.0, "Mn": 16.9, "Ga": 22.5}}, "ground_state": {"method": "r²SCAN", "program": "our DFT code", "energy_above_hull_meV_per_atom": 28, "magnetic_order": "antiferromagnetic"}, "run_times": {"this_property": ["Our DFT code, r²SCAN single point with Bader charges (10 atoms, 432 k-points, spin-polarised): 57 s on 16 vCPUs (Intel Xeon)."]}}